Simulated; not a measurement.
{"formula": "LaInGe", "space_group": "Cmcm", "property": "band gap", "method": {"name": "HSE06, without phonons or spin–orbit coupling", "program": "dft", "known_error": "In our tests HSE06 closed several narrow gaps, of up to 0.3 eV, and an optical one of 0.75 eV. A zero can also be false where the real crystal has a lower symmetry."}, "values": {"band_gap_eV": 0.0, "band_gap_with_spin_orbit_eV": null}, "structure": {"cell": {"a": 4.499, "b": 11.034, "c": 6.239}, "sites": [["La", "4c", 0, 0.3153, 0.25], ["In", "4a", 0, 0, 0], ["Ge", "4c", 0, 0.6148, 0.25]], "relaxed_in": "r²SCAN", "starting_structure": "a calculated one from the Alexandria database"}, "ground_state": {"method": "r²SCAN", "program": "dft", "energy_above_hull_meV_per_atom": 46, "band_gap_eV": 0.0, "magnetic_order": "none"}, "notes_on_the_results": {"notes": ["HSE06 with spin–orbit coupling wasn't run, since so plain a metal would have no gap with it either."]}, "run_times": {"this_property": ["HSE06 single point with band energies (6 atoms, 135 k-points, bands at 13 k-points): 23 s on 16 vCPUs (AMD EPYC)."]}}